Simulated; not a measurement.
{"material": "amorphous Mo₇₄Al₂₆", "family": "amorphous metals", "design": {"base": "Mo", "second": "Al", "second_percent": 26, "third": null, "third_percent": 0, "fourth": null, "fourth_percent": 0}, "nominal_atomic_percent": {"Al": 26.0, "Mo": 74.0}, "method": "The learned potential PET-MAD-S 1.6 cooled 6 melts of about 100 atoms (starting temperature 2400 to 2800 K) at 26 to 240 K/ps, with its pressure corrected to DFT's, to 45% of their starting temperature, and then to 300 K in a few ps. r²SCAN then relaxed each glass's atoms and volume at 0 K. So fast a quench leaves more disorder than a real glass has, and the composition may really crystallise or unmix. VASP then calculated the cells in r²SCAN at one k-point, without spin. A cell counts as relaxed if no force is over 0.15 eV/Å. For the moduli, our DFT code relaxed the atoms of each cell further, to a tolerance of 0.01 eV/Å, in r²SCAN at one k-point, at VASP's volume and with spin treated as in VASP. In the cells that gave moduli, no atom moved by more than 0.08 Å. Our DFT code then relaxed the atoms again under each of six strains, at ±1%. A cell gives no moduli if an atom then moves by over 0.15 Å. The cells that stay elastic may be stiffer than the others. One k-point is coarse for a metal, so a finer mesh could move the moduli either way. The moduli are Voigt's averages, an upper bound. Neighbours are counted within the mean of their solid-angle shells, and their means are over the atoms. The mean bond length averages each kind of bond's median. The formation energy is from the elements' crystals and molecules, whose runs had their own cutoff and k-meshes, with no correction.", "check_against_measurements": {"summary": "Against measurements on amorphous metals, this method's mean error, and its root-mean-square error in a change, were: density 3% high and 9% (31 cases); Young's modulus 9% low and 17% (58 cases, and 2 with no value). Over amorphous materials of all sorts, they were 1% high and 2% for 50 bond lengths, and 1% high and 13% for 53 coordination numbers. No formation energy or thermal conductivity was compared. Magnetisations were compared almost only for alloys rich in Fe, Co and Ni. The spins start parallel, so a dilute alloy can keep a moment here and really be no ferromagnet, as Co₄₅Y₅₅ did, with 0.12 T. Moduli for which DFT relaxed the atoms under strain, as here, weren't compared with measurements. In those that were, a learned potential proposed how the atoms shift, which relaxes them less fully, and so gives stiffer values. So this record's method is probably further below measured moduli, on average, than that comparison shows.", "properties": {"density": {"bar": "missed, with an error in a change of 9%, against a bar of 5.5% and 80% for predicting no change", "least_change_taken_as_resolved": "10%"}, "Young's modulus": {"bar": "unchecked", "least_change_taken_as_resolved": "22%"}}}, "density_g_per_cm3": {"mean": 8.222, "standard_error": 0.01, "cells": 4}, "youngs_modulus_gpa": {"mean": 138.493, "standard_error": 3.25, "cells": 4}, "mean_coordination": {"mean": 12.58, "standard_error": 0.036, "cells": 4}, "mean_bond_length_angstrom": {"mean": 2.835, "standard_error": 0.004, "cells": 4}, "formation_energy_ev_per_atom": {"mean": 0.116, "standard_error": 0.007, "cells": 4}, "reuss_lower_bound_on_youngs_modulus_gpa": 116.897, "neighbours": {"Al": {"Al": {"number": 1.923, "median_distance_angstrom": 2.779}, "Mo": {"number": 10.106, "median_distance_angstrom": 2.778}}, "Mo": {"Al": {"number": 3.551, "median_distance_angstrom": 2.778}, "Mo": {"number": 9.223, "median_distance_angstrom": 2.883}}}, "notes_on_the_results": {"remarks": ["1 of the 6 melts showed Bragg peaks at first, and ended amorphous only when cooled again, faster.", "2 of the 6 melts ended with crystallites or stacked layers, and are left out."]}, "run_times": ["tight r²SCAN relaxation in our DFT code, 4 runs (100 atoms): 24 to 64 s each on 16 vCPUs (AMD EPYC).", "r²SCAN relaxations in our DFT code at a strain of each sign, 24 runs (100 atoms): 50 to 221 s each on 16 vCPUs (AMD EPYC, Intel Xeon)."]}